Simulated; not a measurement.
{"property": "XPS core-level shifts at a defect", "host": "Hf₀.₅Zr₀.₅O₂ in hafnia's polar orthorhombic form, with Hf and Zr in alternate (001) planes", "formula": "HfZrO4", "space_group": "Pc", "defect": "La on a site of Zr next to a vacancy of O", "symbol": "La_Zr–v_O(-3)", "charge": -3, "series": ["Core-level shifts of the host's atoms around a guest on a site of Zr next to a vacancy of O in Hf₀.₅Zr₀.₅O₂ in hafnia's polar orthorhombic form, with Hf and Zr in alternate (001) planes"], "method": "Every value is calculated by DFT, and not measured, in the plane-wave PAW program VASP 6.6.1. The cell has 144 sites, on a lattice from r²SCAN in our DFT code, with one mean-value k-point, a cutoff of 410 eV and the PAW files Hf_sv_GW, La, O and Zr_sv. The start is the lowest state of this charge in an earlier search of many sites, shapes and spins, in r²SCAN and HSE06. Its relaxation is in the meta-GGA r²SCAN, as a closed shell. That state's bonds, charges and core levels are used to choose at most three atoms, within 5.5 Å of the defect. On that structure, r²SCAN, the screened hybrid HSE06 and the GGA PBEsol give each one's binding energy as the difference of two total energies (ΔSCF), without and with a whole core hole. Its electron leaves the cell, the valence electrons relax, and the atoms and the other core electrons are held. The hole has no spin, and there is no spin–orbit coupling. Such an energy holds a constant of the PAW file, so only its shift is given, from a reference in the same supercell. Our own code aligns each cell with the perfect one by its far atoms' core levels, and takes out the potential of a charged defect's images, as Kumagai and Oba's point charges (Phys. Rev. B 89, 195205) in the crystal's calculated static permittivity. Bader charges are from critic2, with the smooth valence density summed in the whole density's basins, so they can differ from all-electron ones. The warm-ups start from neutral atoms' density, which in a charged cell draws a harmless warning from VASP's mixer (BRMIX).", "definitions": "A positive shift is to a higher binding energy. It's that between two peaks of one sample, with one Fermi level, in the limit of few defects. A defect that moves the Fermi level also moves all the peaks together, which isn't counted. A charged defect's own potential is counted, with no screening by free carriers or by a nearby defect of the other sign. The initial-state part is from the Kohn–Sham core level in the ground state, and the screening part is the rest, which is negative where the electrons screen the hole better than at the reference. The final state is the one that an SCF with a closed shell reached, and there are no satellites, widths or intensities. Few atoms lie beside a dilute defect, so a shift doesn't show that its peak could be seen. A small v is a vacancy.", "lab_check": "This method missed its lab check, whose mark was a mean miss of 25%. On 36 shifts of a host's atom with one or two known bonds changed, r²SCAN's mean miss was 0.63 eV, or 56% of the measured shifts' mean size (59% in HSE06 and 52% in PBEsol). Of the 34 that were measured at 0.3 eV or more, it gave 33 the right sign and 1 almost no shift, but it gave the smaller shift of Si–H in silicon the wrong sign. All are lines of O, C, Si, Ge or As, so no metal's line was checked, and none was measured at a lone defect in a bulk crystal. They are of the same bond at a surface, at an interface or in a film, where its strain, screening and charge differ. Our shift was too large in 13 of the 14 where our defect was charged (mostly O–H), and too small in 15 of the 22 where it was neutral. On 6 shifts between two forms of a guest, mostly in heavily doped or implanted samples, r²SCAN's mean miss was 2.55 eV (89%), with every sign right. Most of that miss is from two shifts in SiO₂ between forms of opposite charge, which it made about 2.5 times too large.", "known_error": "In our tests in r²SCAN, a cell about twice as large moved 35 shifts at 16 charged defects by a mean 0.02 eV (1.5% of their mean size) and at most 0.08, and 12 shifts at 6 neutral ones by a mean 0.04 eV (6%) and at most 0.15, at a deep defect in silicon. A cutoff of 600 eV with harder PAW files for the light elements moved 20 shifts by a mean 0.01 eV (0.7%). Like atoms' core levels in the perfect cells differ by up to 0.04 eV, and mostly by under 0.01, so a shift of under 0.1 eV means little. Searching 61 defects again, with three times the random moves, found a lower state at 7 of their 183 stable charges (4%).", "notes": ["Any electrons in the empty site are counted in its neighbours' Bader charges, and can be shared out unevenly among like atoms, so only their sum is reliable.", "La's own line isn't given, as charge that falls into its 4f shell splits that line.", "In our tests on a few gas molecules, this PAW file for Hf, with its frozen core, made Hf 4f shifts from the HfO₂ molecule's line about 0.3 eV (19%) larger than all-electron ΔSCF's in PySCF."], "lines": [{"line": "O 1s", "atom": "O8", "which": "the O whose bonds the defect changes most, or one of several such, which is on or near a site of its own, 2.5 Å from the nearest part of the defect", "neighbours_in_r²SCAN": "2 Hf at 2.09 to 2.21 Å, 1 Zr at 2.16 Å and 1 La at 2.53 Å", "Bader_charge_in_r²SCAN_e": -1.35, "against": "the line of O on the same kind of site in the perfect crystal", "shift_eV": {"r²SCAN": -0.75, "HSE06": -0.78, "PBEsol": -0.72}, "shift_from_the_mean_line_of_all_its_sites_eV": {"r²SCAN": -0.53, "HSE06": -0.55, "PBEsol": -0.5}, "agreement_between_methods": "The three methods agree on the sign. They span 0.06 eV, or 8% of their mean size.", "parts_in_r²SCAN_eV": {"initial_state": -0.72, "screening": -0.03}, "alignment_and_images_included_in_r²SCAN_eV": -0.34, "reference_sites_in_r²SCAN": [{"is_this_atom's": true, "share": 0.25, "neighbours": "2 Hf at 2.12 to 2.24 Å and 2 Zr at 2.15 to 2.26 Å", "Bader_charge_e": -1.34, "shift_from_the_mean_eV": 0.21}, {"share": 0.25, "neighbours": "2 Hf at 2.13 to 2.25 Å and 2 Zr at 2.13 to 2.26 Å", "Bader_charge_e": -1.34, "shift_from_the_mean_eV": 0.23}, {"share": 0.25, "neighbours": "2 Hf at 2.04 to 2.13 Å and 1 Zr at 2.17 Å", "Bader_charge_e": -1.32, "shift_from_the_mean_eV": -0.22}, {"share": 0.25, "neighbours": "2 Zr at 2.04 to 2.16 Å and 1 Hf at 2.13 Å", "Bader_charge_e": -1.32, "shift_from_the_mean_eV": -0.22}]}, {"line": "Zr 3d", "atom": "Zr3", "which": "the Zr whose bonds the defect changes most, or one of several such, which is on or near a site of its own, 2.1 Å from the nearest part of the defect", "neighbours_in_r²SCAN": "6 O at 2.11 to 2.35 Å", "Bader_charge_in_r²SCAN_e": 1.87, "against": "the line of Zr in the perfect crystal", "shift_eV": {"r²SCAN": -2.66, "HSE06": -2.98, "PBEsol": -2.31}, "agreement_between_methods": "The three methods agree on the sign. They span 0.67 eV, or 25% of their mean size.", "parts_in_r²SCAN_eV": {"initial_state": -1.51, "screening": -1.15}, "alignment_and_images_included_in_r²SCAN_eV": -0.34, "reference_sites_in_r²SCAN": [{"neighbours": "7 O at 2.04 to 2.26 Å", "Bader_charge_e": 2.67}]}, {"line": "Hf 4f", "atom": "Hf2", "which": "the Hf whose bonds the defect changes most, or one of several such, which is on or near a site of its own, 2.0 Å from the nearest part of the defect", "neighbours_in_r²SCAN": "6 O at 2.05 to 2.51 Å", "Bader_charge_in_r²SCAN_e": 1.83, "against": "the line of Hf in the perfect crystal", "shift_eV": {"r²SCAN": -1.69, "HSE06": -1.75, "PBEsol": -1.47}, "agreement_between_methods": "The three methods agree on the sign. They span 0.28 eV, or 17% of their mean size.", "parts_in_r²SCAN_eV": {"initial_state": -0.84, "screening": -0.85}, "alignment_and_images_included_in_r²SCAN_eV": -0.34, "reference_sites_in_r²SCAN": [{"neighbours": "7 O at 2.04 to 2.25 Å", "Bader_charge_e": 2.66}]}], "structure_in_r²SCAN": {"shape": "One La lies 0.32 Å from a 7-fold site of Zr, with 7 O at 2.33 to 2.87 Å. A 3-fold site of O is empty, 1.75 Å from the La. The empty site of O is of kind 4 of 4, which has 2 Zr at 2.04 to 2.16 Å and 1 Hf at 2.13 Å in the perfect crystal.", "largest_force_eV_per_Å": 0.03, "triplet_above_the_closed_shell_at_this_structure_and_k_point_eV": 0.66, "nearest_and_most_shifted_atoms": {"columns": "atom, x, y and z (Å from the defect's middle), Bader charge (e), and initial-state shift (eV; Hf 4f, O 1s and Zr 3d) from its own site in the perfect crystal, or for one of the defect's own atoms from its reference", "rows": ["La1 -0.325 0.726 0.361 +1.90 –", "Hf2 -0.018 -1.680 -2.135 +1.83 -0.84", "Zr3 1.989 -1.731 0.331 +1.87 -1.51", "O4 0.987 2.091 1.717 -1.33 -0.58", "O5 -2.413 -0.062 -0.415 -1.32 -0.56", "O6 -1.149 -0.080 2.446 -1.31 -0.64", "O7 1.182 2.127 -0.964 -1.33 -0.53", "O8 -1.639 2.424 -0.971 -1.35 -0.72", "O9 -1.779 2.380 1.692 -1.33 -0.60", "O10 1.051 -3.189 -0.963 -1.38 -0.28", "O11 2.949 0.051 -0.252 -1.36 -0.33", "O12 1.493 -0.622 2.118 -1.36 -0.11", "O13 -1.619 -2.670 -1.007 -1.37 -0.50", "O14 -1.050 -0.033 -2.801 -1.34 -0.33", "O15 1.506 -0.601 -3.191 -1.35 -0.33", "Hf16 2.403 0.873 -2.088 +2.53 -0.54", "Zr17 -0.506 -3.934 0.347 +2.53 -0.75", "Hf18 -0.154 -1.771 2.845 +2.50 -0.69"]}, "primitive_cell_Å": ["0.0000 5.0511 0.0000", "-0.0077 0.0000 5.0781", "5.2654 0.0000 -0.0080"], "supercell_matrix": [[-2, 1, -1], [1, -2, -1], [-1, -2, 1]], "nearest_image_Å": 12.5}, "run_times": ["r²SCAN relaxation in VASP, with core levels and a triplet's single point (143 atoms): 1,152 s on 16 vCPUs (AMD EPYC).", "r²SCAN relaxation of the perfect cell in VASP, with core levels (144 atoms): 748 s on 16 vCPUs (AMD EPYC).", "r²SCAN single point in VASP, and its Bader charges in critic2, 2 runs (143 to 144 atoms): 243 to 606 s each on 16 vCPUs (AMD EPYC).", "r²SCAN single points without a core hole and with each, in VASP, from a semilocal warm-up, 4 runs (143 to 144 atoms): 438 to 1,923 s each on 16 vCPUs (AMD EPYC, Intel Xeon).", "HSE06 single point without a core hole, in VASP, from a semilocal warm-up, 2 runs (143 to 144 atoms): 1,276 to 1,831 s each on 16 vCPUs (AMD EPYC).", "HSE06 single point with a core hole, in VASP, from a semilocal warm-up, 9 runs (143 to 144 atoms): 953 to 1,983 s each on 16 vCPUs (AMD EPYC, Intel Xeon).", "PBEsol single points without a core hole and with each, in VASP, from a semilocal warm-up, 4 runs (143 to 144 atoms): 208 to 622 s each on 16 vCPUs (AMD EPYC).", "PBEsol single point without a core hole, in VASP, from a semilocal warm-up (144 atoms): 122 s on 16 vCPUs (AMD EPYC)."]}